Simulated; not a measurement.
{"formula": "CaRh6Ge4", "space_group": "P-6m2", "property": "relaxed structure and formation energy", "method": {"name": "r²SCAN", "program": "dft", "known_error": "On alloys and other crystals with few anions or none in our tests, it missed measured formation enthalpies by 0.05 eV per atom and volumes by 1.5% on average. Its competing phases and elements may have used any of our builds. Put on one zero, their energies agreed within 0.13 meV per atom in nine of ten, but about one magnetic run in fifty ended in another state."}, "notes": ["A learned potential took the relaxation's first steps, and DFT finished it. No distortion of lower symmetry was looked for, except any that an order of spins or orbitals brings, so the crystal may be unstable against one.", "The hull is built from a list of measured and predicted phases of these elements, in the same method. Most of those were relaxed by a learned potential and then loosely by DFT, which in a few left the potential's cell as it was.", "In our tests the cohesive energies of 22 transition metals missed by 0.4 eV per atom on average, and a compound carries its elements' errors in proportion.", "The states at the Fermi level are averaged over about 0.1 eV.", "A label such as Rh1 counts that element's sites, in the structure's order.", "The formation energy is relative to fcc Ca, fcc Rh and diamond Ge.", "Our list of phases has no other structure of this formula, so none was compared."], "values": {"formation_energy_eV_per_atom": -0.705, "energy_above_hull_meV_per_atom": 0, "cohesive_energy_eV_per_atom": 5.27, "band_gap_eV": 0.0, "states_at_fermi_level_per_eV_per_atom": 0.39, "unenhanced_sommerfeld_coefficient_mJ_per_K2_per_mol_of_atoms": 0.91, "density_g_per_cm3": 9.29, "volume_Å3_per_atom": 15.41, "magnetic_order": "none", "dimensions_of_bonding": 3, "is_polar": false, "nearest_neighbours_Å": {"Rh–Ge": 2.46, "Ca–Ge": 3.1}, "neighbours": {"Ca": "6 Ge at 3.10 Å and 6 Rh at 3.13 Å", "Rh1": "5 Ge (1 at 2.49 and 4 at 2.54 Å) and 6 Rh (2 at 2.86 and 4 at 2.91 Å)", "Rh2": "4 Ge (2 at 2.46 and 2 at 2.52 Å), 6 Rh (2 at 2.86 and 4 at 2.91 Å) and 2 Ca at 3.13 Å", "Ge1": "9 Rh (3 at 2.49 and 6 at 2.52 Å) [tricapped trigonal prism]", "Ge2": "6 Rh (2 at 2.46 and 4 at 2.54 Å), 2 Ge at 2.93 Å and 2 Ca at 3.10 Å"}, "shortest_distances_of_other_pairs_Å": {"Ca–Ca": 3.81}, "lowest_mixture_of_other_formulas": [{"formula": "Ca2Rh12Ge7", "space_group": "P-6", "share_of_atoms": 0.521, "formation_energy_eV_per_atom": -0.673, "structure_is_from": "Alexandria"}, {"formula": "Ca5Rh19Ge12", "space_group": "P-62m", "share_of_atoms": 0.297, "formation_energy_eV_per_atom": -0.751, "structure_is_by_analogy": true}, {"formula": "RhGe", "space_group": "Pnma", "share_of_atoms": 0.182, "formation_energy_eV_per_atom": -0.558, "structure_is_from": "the Materials Project"}], "energy_above_that_mixture_meV_per_atom": -29}, "structure": {"cell": {"a": 7.165, "c": 3.814}, "sites": [["Ca", "1a", 0, 0, 0], ["Rh", "3j", 0.5337, 0.4663, 0], ["Rh", "3k", 0.2001, 0.7999, 0.5], ["Ge", "1c", "1/3", "2/3", 0], ["Ge", "3k", 0.803, 0.197, 0.5]], "relaxed_in": "r²SCAN", "before_relaxation": {"source": "a calculated one from the Open Quantum Materials Database", "space_group": "P-6m2", "cell": {"a": 7.235, "c": 3.85}, "sites": [["Ca", "1a", 0, 0, 0], ["Rh", "3j", 0.5335, 0.4665, 0], ["Rh", "3k", 0.1999, 0.8001, 0.5], ["Ge", "1c", "1/3", "2/3", 0], ["Ge", "3k", 0.8029, 0.1971, 0.5]]}}, "notes_on_the_results": {"notes": ["The relaxed crystal is itself among the listed phases, one from OQMD.", "No lower state came from starting with parallel spins."]}, "run_times": {"relaxation_and_ground_state": ["The learned potential PET-MAD, first guess at the structure, which DFT may not use (11 atoms): 10 s on 4 vCPUs (AMD EPYC).", "r²SCAN single point, 5 runs (11 atoms): from 10 s (225 k-points, light settings) to 22 s (637 k-points) on 4 vCPUs, summing to 91 s.", "r²SCAN relaxation (11 atoms, 270 k-points, 4 steps): 12 s on 16 vCPUs (Intel Xeon).", "r²SCAN single point with band energies (11 atoms, 360 k-points, bands at 128 k-points): 13 s on 16 vCPUs (AMD EPYC).", "Together these used 13 vCPU-minutes."]}}